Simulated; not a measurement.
{"formula": "NiPt2Cu", "space_group": "R-3m", "property": "orbital make-up of the electronic states", "method": {"name": "r²SCAN, with Löwdin's projections of the states", "program": "our DFT code", "known_error": "In our tests on 61 crystals, our DFT code and VASP agreed within 0.05 eV on a centre and 1 point on a share nine times in ten, but another choice of orbitals often changes a share by 10 to 60% of itself, and typically moves a centre by 0.1 eV, or by 0.3 for an early metal's d and 0.7 for a metal's p."}, "notes": ["Our DFT code projects the states on free atoms' orbitals, made orthogonal by Löwdin's method, and our own script averages over energy, so counts and shares are approximate.", "A shell's centre is the mean energy of the middle 80% of its filled states, over all its element's atoms, and its marks are the means around their 10% and 90% points. Its count includes its share of the bonds, so a formally empty shell has one too.", "Energies are from the Fermi level, and states are counted down to −12 eV. A shell may have gaps between its marks, so its centre is a mean and needn't be a level. Weight in a distant band can pull a mark far out, and the centre too.", "Densities of states are of both spins, and are converged to about 5%, except beside narrow peaks and in dips. Those at the Fermi level are averaged over about 0.1 eV, so beside a steep edge they take in its tail.", "The rest of the states lies in shells that aren't named, such as most elements' outer s, or in no orbital, as between the atoms. Most metals' empty p shells aren't projected on, so their neighbours' counts and shares take in part of that weight.", "These states are calculated without spin–orbit coupling, which would split Pt 5d.", "The remaining notes are on the crystal's structure and ground state.", "r²SCAN can give a metal moments that are too large, or that the real one lacks, and can choose the wrong order."], "values": {"filled_shells": {"Ni 3d": {"electrons_per_atom": 8.7, "centre_eV": -2.28, "lower_mark_eV": -4.5, "upper_mark_eV": -0.8}, "Pt 5d": {"electrons_per_atom": 9.0, "centre_eV": -3.75, "lower_mark_eV": -6.2, "upper_mark_eV": -1.0}, "Cu 3d": {"electrons_per_atom": 9.8, "centre_eV": -2.54, "lower_mark_eV": -4.3, "upper_mark_eV": -1.3}}, "states_at_the_fermi_level_per_eV_per_atom": 0.69, "mean_states_per_eV_per_atom_in_ranges_from_the_fermi_level": {"−1.5 to 0 eV": 1.22, "−0.3 to 0 eV": 0.64, "0 to 0.3 eV": 0.67, "0 to 1.5 eV": 0.5}, "shares_at_the_fermi_level_percent": {"Pt 5d": 45, "Ni 3d": 34, "Cu 3d": 6, "the rest": 15}, "states_at_the_fermi_level_per_eV_per_atom_of_its_element": {"Ni 3d": 0.93, "Pt 5d": 0.61, "Cu 3d": 0.17}}, "structure": {"cell": {"a": 2.718, "c": 25.35}, "sites": [["Ni", "3a", 0, 0, 0], ["Pt", "6c", 0, 0, 0.2511], ["Cu", "3b", 0, 0, 0.5]], "relaxed_in": "r²SCAN", "starting_structure": "a calculated one from the Alexandria database"}, "ground_state": {"method": "r²SCAN", "program": "our DFT code", "energy_above_hull_meV_per_atom": 25, "magnetic_order": "ferromagnetic"}, "notes_on_the_results": {"notes": ["Within 1.5 eV of the Fermi level the density of states, per eV and atom and averaged over about 0.1 eV, is highest (2.17) at −1.35 eV. Within 1.5 eV of the Fermi level it is lowest (0.30) at the upper end of that range."]}, "run_times": {"this_property": ["Our DFT code, r²SCAN single point with density of states (4 atoms, 15×15×15 k-mesh, 28×28×28 k-mesh for the density of states, spin-polarised): 57 s on 16 vCPUs (AMD EPYC)."]}}